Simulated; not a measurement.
{"formula": "NpCo2Ge2", "space_group": "I4/mmm", "property": "Bader charges", "method": {"name": "r²SCAN, with Bader's analysis of the density", "program": "our DFT code", "known_error": "In our tests on over 100 crystals, our DFT code's and VASP's mean charges of an element differed by 0.01 e in the median, and by about 0.3 e at most, in perchlorates, where our DFT code's match a calculation with all the electrons."}, "notes": ["A Bader charge is not an oxidation state: in a salt it's usually smaller, and in an alloy it also counts how the atoms share the space.", "Our own script averages the atoms' charges, and gives any maximum of the density on a bond between two like atoms of a non-metal or metalloid to those atoms.", "Electrons between the atoms, as in an electride, count as an atom's unless the density has a maximum there.", "The values leave out spin–orbit coupling.", "The remaining notes are on the crystal's structure and ground state.", "A partly filled 5f shell has several states in r²SCAN, and a calculation can end in one that is up to 0.1 eV per atom above the lowest, with another gap and another ranking of the magnetic orders. In our tests, r²SCAN's volumes for metals with moments on uranium, plutonium or americium ran from 6% too small to 15% too large.", "The ground state's moments on neptunium are the spins alone, without the orbital moments that spin–orbit coupling brings. The real moments on neptunium, and their order, may be quite different, and in many such metals they vanish.", "DFT can miss strong correlation in the 5f bands of neptunium, so the real states at the Fermi level may be quite different.", "r²SCAN can give a metal moments that are too large, or that the real one lacks, and can choose the wrong order."], "caution": "The crystal's structure or ground state is in some doubt; see the notes after the results.", "structure": {"cell": {"a": 4.082, "c": 9.753}, "sites": [["Np", "2a", 0, 0, 0], ["Co", "4d", 0, 0.5, 0.25], ["Ge", "4e", 0, 0, 0.3682]], "relaxed_in": "r²SCAN", "starting_structure": "a calculated one from the Materials Project"}, "values": {"mean_charges_e": {"Np": 1.49, "Co": -0.25, "Ge": -0.5}, "mean_basin_volumes_Å3": {"Np": 20.5, "Co": 13.3, "Ge": 17.1}}, "ground_state": {"method": "r²SCAN", "program": "our DFT code", "energy_above_hull_meV_per_atom": 0, "magnetic_order": "antiferromagnetic"}, "notes_on_the_results": {"notes": ["The remaining notes are on the crystal's structure and ground state.", "In its magnetic order, a distortion strains the crystal by up to 1.6% and shifts atoms by up to 0.02 Å, which is averaged out in the structure that is given."]}, "run_times": {"this_property": ["Our DFT code, r²SCAN single point with Bader charges (10 atoms, 576 k-points, spin-polarised): 6.8 min on 32 vCPUs (AMD EPYC)."]}}